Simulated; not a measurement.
{"film": "amorphous Ge₂As₃Se₅", "guest": "Mo", "method": "Plane-wave PAW DFT in our DFT code, at Γ, in fixed periodic cells with one added atom of the guest. Many starts were proposed by a learned potential, and r²SCAN found every structure here, with a cutoff of 330 eV, coarse grids and a held total spin. Energies are single points at those structures, with a free spin and the program's search for lower electronic states, in r²SCAN, r²SCAN+rVV10 and PBEsol at 570 eV, and in HSE06 and DD-PBE0 at 510 eV. (The cutoffs are smooth, and the program's warnings quote their upper ends, 10% higher.) Another method may prefer another site, spin or path than r²SCAN's. DD-PBE0 is PBE0 with 1/ε∞ of exact exchange, here 0.14. A full shell with a wide gap was tested for a magnetic state only in r²SCAN. There is no spin–orbit coupling, and no thermal or zero-point term. A cell's highest filled and lowest empty Kohn–Sham levels are given where they lie at the guest, shifted for its images, which can put them outside the gap.", "cells": "The film is modelled by 6 periodic cells, with no surface, which were chosen from 10 for a low energy and a wide gap. First a learned NEP potential quenched them from the melt at a median rate of about 0.5 K/ps under 0.3 GPa, and the learned PET-MAD-S 1.6 annealed those. r²SCAN, in an earlier build of our DFT code, then aged each by keeping whichever of over 100 local disturbances lowered it, and r²SCAN+rVV10 relaxed it to zero stress. This record uses 2 of them.", "check_against_measurements": "We found no measured energy of solution or charge level to check these against. In As₂Se₃, cells with Cu, Ag or Au are stablest at −1 at mid-gap, while tracers of all three drift as about +1 in the real glass. In HSE06, +1 lies under 0.1 eV higher (4% of the gap or less). The guest's Bader charge is nearly the same at both, so the glass holds the two further electrons. Ten ions' bonds in silica, two silicate glasses and As₂Se₃ were a mean of 3.7% from those in X-ray absorption, and mostly too long, which missed our mark of 3%. The measured ions have compensating charges nearby, which these lack, and six are in a glass of another composition.", "known_errors": "Cells scatter by a median 0.14 eV, and in 10 trials another seed's first search moved the stablest energy by a mean of 0.15 eV (each about 6% of a typical one), and at worst by 0.65 eV. In cells four times as large, 9 energies at charge +1 moved by a mean of 0.02 eV (about 1%), 16 at +2 by 0.10 eV (2%), and 10 at higher charges by 0.25 eV (5%), and at worst by 0.53 eV. About a tenth of charged sites have a potential that is centred away from the guest, and can be further off. VASP's r²SCAN, at the same structures, differed from 21 energies of solution by a mean of 0.04 eV (1.5%). A search twice as hard found a site over 0.1 eV lower for 16 of 81 charges, and ended that much higher for 3. Real films have rarer and deeper sites, and other defects, than a few small cells do, and their density may differ.", "film_alone": {"atoms_in_a_cell": {"As": 30, "Ge": 20, "Se": 50}, "density_g_per_cm3": 4.48, "r²SCAN_permittivity_at_Γ_as_a_median_of_three_cells": {"static": 9.21, "optical": 6.99}, "gap_at_Γ_eV": {"r²SCAN": 1.32, "r²SCAN+rVV10": 1.31, "PBEsol": 1.06, "HSE06": 1.78, "DD-PBE0": 1.85}, "flaws_summed_over_these_cells": {"As with 4 bonds": 1, "Ge with 3 bonds": 2, "Ge with 2 bonds": 2, "Se with 3 bonds": 3, "Se with 1 bonds": 2}}, "definitions": "An energy of solution is that of moving one atom from its own crystal (bcc Mo, relaxed in each semilocal method on a dense mesh), or from the vacuum, to the lowest site found in a cell. Any electrons go to or from the middle of that method's gap. A real contact sets another Fermi level, and each eV higher adds the charge × 1 eV, so a negative energy needn't mean that the metal dissolves. A charge is the whole cell's, and needn't be the guest's oxidation state. Its images are corrected by Kumagai and Oba's scheme. Charges from 0 to +5 were tried. A learned potential relaxed over 100 starts in a cell, in its voids and its bonds, and at each charge r²SCAN relaxed the lowest few and some others. The guest replaces no atom, so a slow reaction with the film could end lower. A charge has values only if r²SCAN leaves no loose electron, hole or spin in the film in at least half of the cells, though the film's own bonds may take up or give a pair of electrons. A level under 0 or over the gap lies in a band. Two of the film's atoms count as bonded up to 0.33 Å over their covalent radii's sum, unless both are Si, Ge, B or P and they share two or more N, O or C neighbours. A bond is listed as broken or made only if their distance also changes by over 0.5 Å, and a metal's contacts with metals, Si or Ge aren't listed.", "stablest_charge_at_mid-gap": {"r²SCAN": "0", "r²SCAN+rVV10": "0", "PBEsol": "0", "HSE06": "0", "DD-PBE0": "0"}, "its_mean_energy_of_solution_eV": {"from_its_crystal": {"r²SCAN": 0.17, "r²SCAN+rVV10": 0.14, "PBEsol": 0.17}, "from_the_free_atom": {"r²SCAN": -5.45, "r²SCAN+rVV10": -5.85, "PBEsol": -6.95, "HSE06": -5.01, "DD-PBE0": -5.43}}, "references'_moments_μB": {"the_free_atom": 6.0}, "mean_charge_levels_over_the_valence_edge_eV": {"r²SCAN": {"+4/+3": -0.67, "+3/+1": 0.08, "+1/0": 0.13}, "r²SCAN+rVV10": {"+4/+3": -0.68, "+3/+1": 0.07, "+1/0": 0.11}, "PBEsol": {"+4/+3": -0.78, "+3/0": -0.06}, "HSE06": {"+4/+3": -0.52, "+3/+1": 0.38, "+1/0": 0.44}, "DD-PBE0": {"+4/+3": -0.47, "+3/+1": 0.36, "+1/0": 0.36}}, "methods_agree_on": {"the_stablest_charge": true, "the_sign_from_its_crystal": true, "the_sign_from_the_free_atom": true}, "by_charge": {"0": {"mean_from_its_crystal_eV": {"r²SCAN": 0.17, "r²SCAN+rVV10": 0.14, "PBEsol": 0.17}, "mean_from_the_free_atom_eV": {"r²SCAN": -5.45, "r²SCAN+rVV10": -5.85, "PBEsol": -6.95, "HSE06": -5.01, "DD-PBE0": -5.43}, "r²SCAN_lowest_sites": {"cell 1": {"from_its_crystal_eV": 0.11, "film's_bonds_changed": {"broken": {"As–Se": 2, "Ge–Se": 2}, "made": {"As–Se": 1, "Ge–Se": 1}}, "neighbours_Å": "Se 2.50, Se 2.50, Se 2.53, Se 2.55, Ge 2.68, Se 2.87", "guest's_Bader_charge_e": 1.19, "cell's_moment_μB": 2.0, "guest's_Hirshfeld_moment_μB": 1.66, "highest_filled_level": {"over_the_film's_valence_edge_eV": 0.16, "share_on_the_guest": 0.2}, "lowest_empty_level": {"over_the_film's_valence_edge_eV": 1.05, "share_on_the_guest": 0.41}, "atoms_within_3.6_Å_of_the_guest_xyz": "Se 2.32 0.84 0.36; Se -0.08 0.73 -2.39; Se -1.02 2.22 0.67; Se -0.13 -2.54 -0.25; Ge -2.59 -0.21 -0.63; Se -0.18 -0.17 2.86; Ge 1.76 1.25 2.61; As -0.62 2.93 -1.59"}, "cell 2": {"from_its_crystal_eV": 0.22, "film's_bonds_changed": {"broken": {"As–Se": 3, "As–Ge": 1, "Ge–Se": 1}, "made": {"As–Se": 1}}, "neighbours_Å": "Se 2.53, Se 2.54, Se 2.57, As 2.59, Ge 2.61, As 2.65, As 2.69, Se 2.79", "guest's_Bader_charge_e": 1.03, "cell's_moment_μB": 0, "lowest_empty_level": {"over_the_film's_valence_edge_eV": 0.59, "share_on_the_guest": 0.42}, "atoms_within_3.6_Å_of_the_guest_xyz": "Se 2.14 -1.26 0.46; Se -0.42 -1.30 -2.13; Se -2.42 0.23 0.81; As -0.72 -2.35 0.83; Ge -0.98 2.21 0.98; As -0.96 0.96 -2.28; As 1.84 1.79 -0.80; Se 0.19 0.74 2.68"}}}, "+1": {"mean_from_its_crystal_eV": {"r²SCAN": 0.7, "r²SCAN+rVV10": 0.68, "PBEsol": 0.81}, "mean_from_the_free_atom_eV": {"r²SCAN": -4.91, "r²SCAN+rVV10": -5.31, "PBEsol": -6.31, "HSE06": -4.56, "DD-PBE0": -4.87}, "r²SCAN_lowest_sites": {"cell 1": {"from_its_crystal_eV": 0.71, "charge_correction_in_that_eV": 0.14, "film's_bonds_changed": {"broken": {"As–Se": 1}}, "neighbours_Å": "Se 2.52, As 2.57, Se 2.60, Se 2.62, Se 2.65, As 2.97", "guest's_Bader_charge_e": 1.05, "cell's_moment_μB": 3.0, "guest's_Hirshfeld_moment_μB": 2.24, "highest_filled_level": {"over_the_film's_valence_edge_eV": -0.25, "share_on_the_guest": 0.26}, "atoms_within_3.6_Å_of_the_guest_xyz": "Se 1.26 -2.18 0.11; As -2.34 -0.50 -0.95; Se -0.72 2.50 0.04; Se -0.49 -0.40 -2.55; Se -0.42 -0.18 2.61; As 2.63 1.16 -0.77; Ge 0.20 -2.49 2.14; As 1.49 2.87 0.64"}, "cell 2": {"from_its_crystal_eV": 0.69, "charge_correction_in_that_eV": 0.12, "film's_bonds_changed": {"broken": {"As–As": 1, "As–Se": 1, "Ge–Se": 1}, "made": {"As–Se": 1}}, "neighbours_Å": "Se 2.54, Se 2.55, As 2.58, As 2.61, Se 2.64, Se 2.71, Se 2.72, Ge 3.08", "guest's_Bader_charge_e": 1.13, "cell's_moment_μB": 1.0, "guest's_Hirshfeld_moment_μB": 1.13, "lowest_empty_level": {"over_the_film's_valence_edge_eV": 0.09, "share_on_the_guest": 0.26}, "atoms_within_3.6_Å_of_the_guest_xyz": "Se -0.40 -2.46 -0.52; Se -2.35 0.37 -0.92; As 1.68 -1.93 0.37; As -0.26 2.58 0.29; Se 1.68 1.56 1.32; Se 1.01 0.37 -2.48; Se -1.00 -0.43 2.49; Ge -2.26 1.48 1.48"}}}, "+2": {"mean_from_its_crystal_eV": {"r²SCAN": 1.37, "r²SCAN+rVV10": 1.35, "PBEsol": 1.43}, "mean_from_the_free_atom_eV": {"r²SCAN": -4.25, "r²SCAN+rVV10": -4.64, "PBEsol": -5.69, "HSE06": -4.01, "DD-PBE0": -4.28}, "r²SCAN_lowest_sites": {"cell 1": {"from_its_crystal_eV": 1.15, "charge_correction_in_that_eV": 0.46, "film's_bonds_changed": {"broken": {"As–Se": 1, "Ge–Se": 1}, "made": {"As–Se": 2, "Ge–Se": 1}}, "neighbours_Å": "Se 2.42, Se 2.57, As 2.60, Se 2.65, Se 2.69, Se 2.72", "guest's_Bader_charge_e": 1.19, "cell's_moment_μB": 2.0, "guest's_Hirshfeld_moment_μB": 1.69, "lowest_empty_level": {"over_the_film's_valence_edge_eV": 0.36, "share_on_the_guest": 0.39}, "atoms_within_3.6_Å_of_the_guest_xyz": "Se -1.39 0.11 -1.97; Se -0.74 -1.53 1.93; As 2.19 0.88 -1.09; Se -1.70 1.74 1.03; Se 2.14 0.96 1.31; Se 1.26 -2.26 -0.84; Ge -0.08 -1.69 -2.78; Ge -2.74 -0.26 1.81"}, "cell 2": {"from_its_crystal_eV": 1.58, "charge_correction_in_that_eV": 0.54, "film's_bonds_changed": {"broken": {"As–As": 1, "As–Se": 1}}, "neighbours_Å": "As 2.58, Se 2.60, Se 2.61, Se 2.63, As 2.67, Se 2.72, Se 2.72", "guest's_Bader_charge_e": 1.07, "cell's_moment_μB": 2.0, "guest's_Hirshfeld_moment_μB": 1.63, "lowest_empty_level": {"over_the_film's_valence_edge_eV": -0.05, "share_on_the_guest": 0.36}, "atoms_within_3.6_Å_of_the_guest_xyz": "As -0.11 -2.12 1.47; Se 0.02 1.58 2.06; Se -0.19 0.10 -2.60; Se -1.94 -1.78 -0.07; As -1.87 1.81 0.59; Se 2.16 1.45 -0.79; Se 1.06 -2.41 -0.68; Ge -3.01 -0.20 1.47"}}}, "+3": {"mean_from_its_crystal_eV": {"r²SCAN": 1.85, "r²SCAN+rVV10": 1.83, "PBEsol": 1.94}, "mean_from_the_free_atom_eV": {"r²SCAN": -3.76, "r²SCAN+rVV10": -4.15, "PBEsol": -5.18, "HSE06": -3.53, "DD-PBE0": -3.75}, "r²SCAN_lowest_sites": {"cell 1": {"from_its_crystal_eV": 1.79, "charge_correction_in_that_eV": 1.08, "film's_bonds_changed": {"broken": {"As–Se": 1, "Ge–Se": 1}, "made": {"As–Se": 1, "Ge–Se": 1}}, "neighbours_Å": "Se 2.59, Se 2.63, Se 2.63, Se 2.64, Ge 2.65, Se 2.66", "guest's_Bader_charge_e": 1.14, "cell's_moment_μB": 3.0, "guest's_Hirshfeld_moment_μB": 2.32, "atoms_within_3.6_Å_of_the_guest_xyz": "Se -2.34 -0.98 0.50; Se -0.65 0.82 2.41; Se 1.59 -1.96 0.74; Se 0.79 -0.78 -2.40; Ge 1.90 1.81 0.42; Se -1.21 2.05 -1.18; Ge -0.26 1.20 -3.28; Ge -1.43 -1.53 2.85"}, "cell 2": {"from_its_crystal_eV": 1.91, "charge_correction_in_that_eV": 1.18, "film's_bonds_changed": {"broken": {"As–As": 1, "Ge–Se": 2}, "made": {"As–Se": 1, "As–Ge": 1, "Ge–Se": 1}}, "neighbours_Å": "Se 2.36, As 2.54, Se 2.54, Se 2.56, Se 2.65, Ge 2.71", "guest's_Bader_charge_e": 1.03, "cell's_moment_μB": 1.0, "guest's_Hirshfeld_moment_μB": 0.88, "lowest_empty_level": {"over_the_film's_valence_edge_eV": -0.4, "share_on_the_guest": 0.3}, "atoms_within_3.6_Å_of_the_guest_xyz": "Se -0.83 2.06 0.79; As -1.47 -0.76 -1.92; Se 1.34 1.14 -1.83; Se -1.53 -1.40 1.50; Se 1.07 -2.41 -0.24; Ge 2.32 0.80 1.15"}}}, "+4": {"mean_from_its_crystal_eV": {"r²SCAN": 3.19, "r²SCAN+rVV10": 3.16, "PBEsol": 3.25}, "mean_from_the_free_atom_eV": {"r²SCAN": -2.43, "r²SCAN+rVV10": -2.83, "PBEsol": -3.87, "HSE06": -2.12, "DD-PBE0": -2.36}, "r²SCAN_lowest_sites": {"cell 1": {"from_its_crystal_eV": 2.97, "charge_correction_in_that_eV": 1.66, "film's_bonds_changed": {"broken": {"As–Se": 1, "Ge–Se": 1}, "made": {"As–Se": 1, "Ge–Se": 1}}, "neighbours_Å": "Se 2.59, Se 2.63, Se 2.63, Se 2.65, Ge 2.65, Se 2.66", "guest's_Bader_charge_e": 1.15, "cell's_moment_μB": 2.0, "guest's_Hirshfeld_moment_μB": 2.32, "atoms_within_3.6_Å_of_the_guest_xyz": "Se -2.35 -0.98 0.50; Se -0.66 0.83 2.41; Se 1.61 -1.95 0.74; Se 0.79 -0.79 -2.40; Ge 1.90 1.81 0.42; Se -1.19 2.05 -1.20; Ge -0.25 1.19 -3.30; Ge -1.41 -1.53 2.83"}, "cell 2": {"from_its_crystal_eV": 3.41, "charge_correction_in_that_eV": 2.09, "film's_bonds_changed": {"broken": {"As–As": 1, "Ge–Se": 2}, "made": {"As–Se": 1, "As–Ge": 1, "Ge–Se": 1}}, "neighbours_Å": "Se 2.37, Se 2.58, As 2.60, Se 2.62, Se 2.68, Ge 2.79", "guest's_Bader_charge_e": 1.13, "cell's_moment_μB": 2.0, "guest's_Hirshfeld_moment_μB": 1.69, "lowest_empty_level": {"over_the_film's_valence_edge_eV": -0.94, "share_on_the_guest": 0.26}, "atoms_within_3.6_Å_of_the_guest_xyz": "Se -0.95 2.07 0.63; Se 1.36 1.12 -1.88; As -1.48 -0.77 -1.99; Se -1.63 -1.50 1.39; Se 1.10 -2.42 -0.32; Ge 2.42 0.84 1.11"}}}}, "charges_with_no_value": {"+5": "In r²SCAN a hole lies in the film, or in a new bond between its anions, in most or all of the cells."}, "doubts": ["Some of these results are doubtful; see the notes after them."], "notes_on_the_results": {"doubts": ["No lower charge than the stablest was tried.", "At charge 0 in cell 1, the guest binds to or undoes a flaw of the cell's own (As with 4 bonds, Se with 1 bonds), which may hold some of the charge, and may be rarer in a real film.", "At charge 0 in cell 2, the guest binds to or undoes a flaw of the cell's own (Se with 1 bonds, Se with 3 bonds), which may hold some of the charge, and may be rarer in a real film.", "At charge 0, the cells' sites rank quite differently in PBEsol than in r²SCAN, so the mean there is probably too high, and its levels unsure.", "At charge +1 in cell 1, the guest binds to or undoes a flaw of the cell's own (Ge with 2 bonds, Se with 1 bonds), which may hold some of the charge, and may be rarer in a real film.", "At charge +1 in cell 2, the guest binds to or undoes a flaw of the cell's own (Se with 1 bonds, Se with 3 bonds), which may hold some of the charge, and may be rarer in a real film.", "At charge +2 in cell 1, the guest binds to or undoes a flaw of the cell's own (Se with 3 bonds), which may hold some of the charge, and may be rarer in a real film.", "At charge +2 in cell 2, the guest binds to or undoes a flaw of the cell's own (Se with 1 bonds, Se with 3 bonds), which may hold some of the charge, and may be rarer in a real film.", "At charge +3 in cell 1, the guest binds to or undoes a flaw of the cell's own (Ge with 2 bonds, Ge with 3 bonds, Se with 3 bonds), which may hold some of the charge, and may be rarer in a real film.", "At charge +3 in cell 2, the guest binds to or undoes a flaw of the cell's own (Ge with 3 bonds, Se with 1 bonds, Se with 3 bonds), which may hold some of the charge, and may be rarer in a real film.", "At charge +3, the cells' sites rank quite differently in PBEsol than in r²SCAN, so the mean there is probably too high, and its levels unsure.", "At charge +4 in cell 1, in r²SCAN, r²SCAN+rVV10, PBEsol, HSE06 and DD-PBE0, a hole lies in the film, or in a new bond between its anions.", "At charge +4 in cell 1, the program questions the state or energy in HSE06 and DD-PBE0 (gap_may_close).", "At charge +4 in cell 1, the guest binds to or undoes a flaw of the cell's own (Ge with 2 bonds, Ge with 3 bonds, Se with 3 bonds), which may hold some of the charge, and may be rarer in a real film.", "At charge +4 in cell 2, the guest binds to or undoes a flaw of the cell's own (Ge with 3 bonds, Se with 1 bonds, Se with 3 bonds), which may hold some of the charge, and may be rarer in a real film."]}, "run_times": ["the guest's starting places, by geometry alone, 2 runs: 9 to 11 s each on 4 vCPUs (Intel Xeon).", "relaxations with a learned potential, and not DFT, 24 runs (101 atoms): 3 to 19 s each on one shared H100.", "relaxations at each charge, in r²SCAN at the searches' cutoff, in our DFT code, 2 runs (101 atoms): 499 to 642 s each on one H100.", "single points in r²SCAN, then r²SCAN+rVV10, then PBEsol, with the search for lower states, in our DFT code, 12 runs (100 to 101 atoms): 223 to 1,208 s each on 8 vCPUs (AMD EPYC, AMD EPYC 9755, Intel Xeon, Intel Xeon 6975P-C).", "single points in HSE06, then DD-PBE0, with the search for lower states, in our DFT code, 2 runs (100 atoms): 1,172 to 3,849 s each on 16 vCPUs (AMD EPYC, Intel Xeon).", "relaxations at each charge, in r²SCAN at the searches' cutoff, in our DFT code, 2 runs (101 atoms): 2,594 to 3,652 s each on 4 vCPUs (AMD EPYC 9755).", "single points in HSE06, then DD-PBE0, with the search for lower states, in our DFT code, 10 runs (101 atoms): 43 to 71 s each on one H100.", "relaxations of the film with the guest taken out, in r²SCAN at the searches' cutoff, in our DFT code, 2 runs (100 atoms): 1,847 to 2,242 s each on 4 vCPUs (AMD EPYC 9755).", "single points in r²SCAN, with the search for lower states, in our DFT code, 2 runs (100 atoms): 183 to 1,224 s each on 8 vCPUs (AMD EPYC 9755, Intel Xeon 6975P-C).", "the free atom in r²SCAN, in our DFT code (1 atoms): 24 s on 8 vCPUs (AMD EPYC).", "the free atom in r²SCAN+rVV10, in our DFT code (1 atoms): 32 s on 8 vCPUs (AMD EPYC).", "the free atom in PBEsol, in our DFT code (1 atoms): 15 s on 8 vCPUs (AMD EPYC).", "the free atom in HSE06, in our DFT code (1 atoms): 23 s on 8 vCPUs (AMD EPYC).", "the free atom in DD-PBE0, in our DFT code (1 atoms): 59 s on 8 vCPUs (Intel Xeon).", "the guest's own crystal, relaxed in r²SCAN, in our DFT code (1 atoms): 11 s on 8 vCPUs (AMD EPYC).", "the guest's own crystal, relaxed in r²SCAN+rVV10, in our DFT code (1 atoms): 14 s on 8 vCPUs (AMD EPYC).", "the guest's own crystal, relaxed in PBEsol, in our DFT code (1 atoms): 8 s on 8 vCPUs (AMD EPYC)."]}